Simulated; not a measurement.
{"formula": "La6IrAu2", "space_group": "P2_1/c", "property": "relaxed structure and formation energy", "method": {"name": "r²SCAN", "program": "dft", "known_error": "On alloys and other crystals with few anions or none in our tests, it missed measured formation enthalpies by 0.05 eV per atom and volumes by 1.5% on average. Its competing phases and elements may have used any of our builds. Put on one zero, their energies agreed within 0.13 meV per atom in nine of ten, but about one magnetic run in fifty ended in another state."}, "notes": ["The values with spin–orbit coupling rest on a further run, with no atom moved and the spins started along c. All the others leave it out.", "The hull is built from a list of measured and predicted phases of these elements, in the same method. Most of those were relaxed by a learned potential and then loosely by DFT, which in a few left the potential's cell as it was.", "In our tests the cohesive energies of 22 transition metals missed by 0.4 eV per atom on average, and a compound carries its elements' errors in proportion.", "The states at the Fermi level are averaged over about 0.1 eV.", "A label such as La1 counts that element's sites, in the structure's order.", "The formation energy is relative to double hcp La, fcc Ir and fcc Au.", "Our list of phases has no other structure of this formula, so none was compared."], "caution": "Some of these results are doubtful; see the notes after them.", "values": {"formation_energy_eV_per_atom": -0.622, "energy_above_hull_meV_per_atom": 41, "cohesive_energy_eV_per_atom": 4.8, "band_gap_eV": 0.0, "states_at_fermi_level_per_eV_per_atom": 1.01, "unenhanced_sommerfeld_coefficient_mJ_per_K2_per_mol_of_atoms": 2.37, "density_g_per_cm3": 8.01, "volume_Å3_per_atom": 32.71, "magnetic_order": "ferromagnetic", "kind_of_order_is_decided_in_this_method": false, "net_moment_μB_per_formula_unit": 0.45, "formation_energy_with_spin_orbit_eV_per_atom": -0.629, "band_gap_with_spin_orbit_eV": 0.0, "dimensions_of_bonding": 3, "is_polar": false, "nearest_neighbours_Å": {"La–Ir": 2.8, "La–Au": 3.08}, "neighbours": {"La1": "1 Ir at 2.88 Å, 2 Au at 3.10 and 3.12 Å and 11 La at 3.91 to 4.24 Å", "La2": "1 Ir at 2.86 Å, 2 Au at 3.13 and 3.17 Å and 7 La at 3.86 to 4.00 Å", "La3": "1 Ir at 2.80 Å, 3 Au (1 at 3.08, 1 at 3.21 and 1 at 3.53 Å) and 10 La at 3.86 to 4.17 Å", "Ir": "6 La (2 at 2.80, 2 at 2.86 and 2 at 2.88 Å) [octahedron]", "Au": "7 La at 3.08 to 3.53 Å"}, "lowest_mixture_of_other_formulas": [{"formula": "La5IrAu2", "space_group": "Pnma", "share_of_atoms": 0.889, "formation_energy_eV_per_atom": -0.747, "structure_is_by_analogy": true}, {"formula": "La", "share_of_atoms": 0.111}], "energy_above_that_mixture_meV_per_atom": 41}, "structure": {"cell": {"a": 7.16, "b": 7.623, "c": 12.49, "beta": 120.28}, "sites": [["La", "4e", 0.1063, 0.0383, 0.2538], ["La", "4e", 0.2468, 0.6834, 0.0712], ["La", "4e", 0.3738, 0.1933, 0.0634], ["Ir", "2a", 0, 0, 0], ["Au", "4e", 0.325, 0.1032, 0.7734]], "relaxed_in": "r²SCAN", "before_relaxation": {"source": "a calculated one from the Alexandria database", "space_group": "P2_1/c", "cell": {"a": 7.095, "b": 7.665, "c": 12.459, "beta": 120.14}, "sites": [["La", "4e", 0.109, 0.0379, 0.2548], ["La", "4e", 0.241, 0.6818, 0.0689], ["La", "4e", 0.3784, 0.1946, 0.0632], ["Ir", "2a", 0, 0, 0], ["Au", "4e", 0.3266, 0.1045, 0.7722]]}}, "notes_on_the_results": {"notes": ["DFT reaches this structure both by itself and after a learned potential has taken the relaxation's first steps. No distortion of lower symmetry was looked for, except any that an order of spins or orbitals brings, so the crystal may be unstable against one.", "The magnetic order is undecided, since a rougher run with opposed spins, which are slight within the atomic spheres, ended near or below parallel spins and wasn't followed up. DFT often gives a metal weak moments that the real one lacks, so this one's may not be real.", "Its states at the Fermi level have no value with spin–orbit coupling, since the ground state and the further runs with it and without it don't all have the same net moment, which may or may not be the coupling's doing."]}, "run_times": {"relaxation_and_ground_state": ["The learned potential PET-MAD, first guess at the structure, which DFT may not use (18 atoms): 15 s on 4 vCPUs (AMD EPYC).", "r²SCAN single point, 14 runs (18 atoms): from 27 s to 93 s (both of those: 60 k-points, spin-polarised, light settings) on 16 vCPUs, summing to 15 min.", "r²SCAN relaxation, 2 runs (18 atoms, spin-polarised): 77 s (24 k-points, 4 steps) and 4.0 min (72 k-points, 7 steps) on 16 vCPUs (Intel Xeon).", "r²SCAN single point with band energies (18 atoms, 168 k-points, bands at 144 k-points, spin-polarised): 7.1 min on 16 vCPUs (Intel Xeon).", "r²SCAN single point with density of states (18 atoms, 36 k-points, 288-point k-mesh for the density of states, spin-polarised): 2.6 min on 16 vCPUs (Intel Xeon).", "r²SCAN+SOC single point with density of states (18 atoms, 36 k-points, 288-point k-mesh for the density of states): 9.5 min on 16 vCPUs (Intel Xeon).", "Together these used 11 vCPU-hours."]}}